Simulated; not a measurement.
{"formula": "EuTiSbO6", "space_group": "P312", "property": "Mössbauer parameters", "of": {"nucleus": "151Eu"}, "method": {"name": "r²SCAN", "program": "dft", "known_error": "In our tests its isomer shifts missed 26 measured ones by 1.3 mm/s on average, of a range of 14."}, "notes": ["The parameters are for atoms at rest. Velocities are for the γ ray of 21.54 keV. The coupling is eQVzz, for the ground level's tabulated quadrupole moment Q of +903 mb (Stone, IAEA, INDC(NDS)-0833, 2021).", "The isomer shift is against EuF₃, from the density at the nucleus by a straight line that is fitted to the measured shifts of 26 sites. It spreads the shifts of Eu(II) about half as widely again as they are measured. For Eu(III) it has held only in oxides and a fluoride. Beside Cl and Br, r²SCAN left that ion partly divalent, and its shift 4 mm/s too low. We haven't compared this nucleus's calculated couplings with measured ones.", "Spin–orbit coupling is left out, which can move the gradients at and beside Eu and Sb. In our tests it moved some heavy elements' by next to nothing, and Bi's in Bi₂Se₃ by over half.", "The gradients are those of the magnetic state, whose order, uneven filling of the orbitals or slight distortion can give a site a gradient or an asymmetry that the structure's symmetry forbids.", "The line was fitted to shifts from −13.6 to +0.8 mm/s, so one outside that range may be further off.", "The remaining notes are on the crystal's structure and ground state.", "r²SCAN puts Eu's filled 4f levels too high, which narrows the gap of a compound of divalent Eu or closes it, and its volume can be 5% too small. It also binds trivalent Eu too weakly, by about 0.6 eV for each Eu atom beyond its usual error, in our test against measurement.", "Beside the open 4f shell of trivalent Ce, Eu or Yb, the gap in r²SCAN usually opens at the 4f levels, and was 4 to 8 times too narrow in our tests on five oxides.", "r²SCAN can choose the wrong magnetic order, or give one to a crystal that really has none."], "caution": "The crystal's structure or ground state is in some doubt; see the notes after the results.", "structure": {"cell": {"a": 5.194, "c": 4.974}, "sites": [["Eu", "1a", 0, 0, 0], ["Ti", "1d", "1/3", "2/3", 0.5], ["Sb", "1f", "2/3", "1/3", 0.5], ["O", "6l", 0.002, 0.3674, 0.2825]], "relaxed_in": "r²SCAN", "starting_structure": "a calculated one, made by putting other elements into a structure from the Materials Project or the Crystallography Open Database and relaxing it with the learned potential PET-OMat"}, "values": {"sites": {"Eu": {"isomer_shift_mm_per_s": 1.4, "quadrupole_coupling_mm_per_s": null}}}, "ground_state": {"method": "r²SCAN", "program": "dft", "energy_above_hull_meV_per_atom": 24, "magnetic_order": "ferromagnetic", "kind_of_order_is_decided_in_this_method": false}, "notes_on_the_results": {"notes": ["At Eu the calculation gives a quadrupole coupling eQVzz of −4.56 mm/s, from Vzz = −3.63 along c and η = 0.84, with Vzz in 10²¹ V/m².", "No quadrupole coupling is given as a value, since the f shell isn't half full, and this calculation can't be relied on for which of its orbitals are filled.", "No hyperfine field is given, since in our tests at Eu and Gd its contact part was 3 to 8 times the whole measured field.", "The remaining notes are on the crystal's structure and ground state.", "Its Eu has a moment of about 6 μB, which marks it as trivalent, or nearly so. The real trivalent ion has no moment in its ground state, since its orbital moment, which is left out here, cancels its spin. r²SCAN also puts its one empty majority-spin 4f level at or just above the Fermi level, which closes any real gap or makes it far too narrow.", "The magnetic order is undecided, since the lowest states are too close to rank with confidence.", "A distortion to a lower symmetry strains the crystal by up to 0.8% and shifts atoms by up to 0.02 Å, which is averaged out in the structure that is given."]}, "run_times": {"this_property": ["r²SCAN single point with electric field gradients (9 atoms, 320 k-points, spin-polarised): 96 s on 16 vCPUs (Intel Xeon)."]}}